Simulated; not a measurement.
{"formula": "Ni(NO3)2", "space_group": "Pa-3", "property": "band gap", "method": {"name": "HSE06, without phonons or spin–orbit coupling", "program": "dft", "known_error": "In our tests on 44 magnetic insulators of 3d metals, HSE06 missed the measured gap, mostly an edge of absorption, by 0.7 eV on average, and was usually too wide."}, "notes": ["The least direct gap is taken within one spin.", "The nitrate ion also absorbs light near 4.1 eV, by an excitation within the ion, which a band gap leaves out (in water at 303 nm: Holliman et al., 2017, Sci. Rep. 7, 11105).", "HSE06's band edges were sought on its k-mesh, at points where the ground state's bands lie at or near their edges, and where its own levels pointed to a narrower gap. So a place that symmetry doesn't fix is usually taken from those bands, and is only rough.", "Excitations within a partly filled d shell can absorb light far below this gap.", "Coordinates of k are in the reciprocal axes of the conventional cell.", "The remaining notes are on the crystal's structure and ground state.", "r²SCAN+U can choose the wrong magnetic order, or give one to a crystal that really has none."], "caution": "The crystal's structure or ground state is in some doubt; see the notes after the results.", "structure": {"cell": {"a": 7.409}, "sites": [["Ni", "4a", 0, 0, 0], ["N", "8c", 0.322, 0.322, 0.322], ["O", "24d", 0.0572, 0.7046, 0.3179]], "relaxed_in": "r²SCAN+U (U = 2.4 eV on Ni)", "starting_structure": "a calculated one from the Open Quantum Materials Database"}, "values": {"band_gap_eV": 5.27, "gap_type": "indirect", "valence_top_at": "Γ", "conduction_bottom_at": "near k = (0.21, 0.21, 0.21)", "least_direct_gap_eV": 5.31, "least_direct_gap_at": "Γ", "sizes_of_the_largest_moments_within_atomic_spheres_μB": {"Ni": 1.75}}, "ground_state": {"method": "r²SCAN+U", "program": "dft", "energy_above_hull_meV_per_atom": 0, "band_gap_eV": 3.83, "magnetic_order": "ferromagnetic", "kind_of_order_is_decided_in_this_method": false}, "notes_on_the_results": {"notes": ["Both edges belong to the majority spin.", "The remaining notes are on the crystal's structure and ground state.", "The magnetic order is undecided, since the lowest states are too close to rank with confidence.", "The gap depends on the order: in r²SCAN+U and on the same k-points, another state, with opposed spins and no net moment, has a gap that is 0.08 eV wider."]}, "run_times": {"this_property": ["HSE06 single point with band energies (36 atoms, 3×3×3 k-mesh, bands at 4 k-points, spin-polarised): 64 s on 16 vCPUs (AMD EPYC)."]}}